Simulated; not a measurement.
{"formula": "Sr3W2O9", "space_group": "C2/c", "property": "point defect", "of": {"defect": "interstitial H"}, "method": {"name": "r²SCAN supercell at one k-point, searched from several starting structures in PBEsol, corrected for its size, and set against HSE06's band edges", "program": "VASP 6.6.1, with our DFT code for the band edges and the permittivity, and pydefect 0.10.1 for the correction", "known_error": "This sort of defect wasn't checked systematically, but donors' levels deeper than 0.1 eV were 0.4 eV from measured ones on average, and anion vacancies' 0.6 eV; formation energies were 0.5 eV off for Schottky and Frenkel pairs, nearly all in halides, and a like calculation of neutral oxygen vacancies was 0.8 eV off."}, "notes": ["Charges from +1 to −1 were calculated, in a supercell of 84 atoms whose images lie 9.7 Å apart. There, at one mean-value k-point, away from Γ, VASP relaxed eleven defect structures with PBEsol, and then, with r²SCAN, the best at each charge that the defect held. A relaxation stops, often at its first step in the second functional, once it is predicted to gain under 4 meV more in the first or 8 meV in the second, and that gain is counted. One that runs out of steps may have up to 50 meV left. The size correction (after Kumagai and Oba) uses a static permittivity of 20 to 72 by axis.", "The remaining notes are on the crystal's structure and ground state.", "The measured crystal that matches it was made under high pressure, and may be only metastable at normal pressure.", "In a wide-gap oxide of Ti, V, Nb, Ta, Mo or W, the gap in r²SCAN is typically 0 to 15% below the measured edge of absorption, by our tests."], "caution": "Some of these results are doubtful; see the notes after them.", "structure": {"cell": {"a": 9.666, "b": 5.585, "c": 13.778, "beta": 103.15}, "sites": [["Sr", "4e", 0, 0.2405, 0.25], ["Sr", "8f", 0.1036, 0.2517, 0.5629], ["W", "8f", 0.1988, 0.259, 0.844], ["O", "4e", 0, 0.7472, 0.25], ["O", "8f", 0.1163, 0.2061, 0.0906], ["O", "8f", 0.1202, 0.4829, 0.9124], ["O", "8f", 0.158, 0.0075, 0.4061], ["O", "8f", 0.2441, 0.4295, 0.2614]], "relaxed_in": "r²SCAN", "starting_structure": "a measured one from the Crystallography Open Database"}, "values": {"host_band_gap_eV": 4.3, "stable_charges": [1, 0, -1], "transition_levels": [{"charges": "+1/0", "above_valence_band_eV": 3.68, "below_conduction_band_eV": 0.62, "kind": "electron localised at the defect"}, {"charges": "0/-1", "above_valence_band_eV": null, "below_conduction_band_eV": null}], "formation_energy_with_fermi_level_at_valence_band_top_eV": {"+1": -2.23, "0": 1.45, "-1": 5.53}, "formation_energy_with_fermi_level_in_mid_gap_eV": -0.09, "growth_for_these_energies": {"favours_the_defect": "most", "chemical_potentials_from_elements_at_0_K_eV": {"H": -0.71}, "in_equilibrium_with": ["H₂ gas at 1000 K and 1 bar"]}, "unpaired_electrons": {"+1": 0, "0": 1, "-1": 0}, "capture_of_a_carrier": {"charge_before": 0, "captures": "hole", "zero_phonon_line_eV": 3.68, "relaxation_energy_eV": 0.92, "mean_phonon_energy_meV": 83, "huang_rhys_factor": 11.1, "classical_barrier_to_nonradiative_capture_eV": 2.05, "emission_peak_if_radiative_eV": 2.76, "emission_width_at_300_K_eV": 0.68}}, "ground_state": {"method": "r²SCAN", "program": "our DFT code", "energy_above_hull_meV_per_atom": 17, "magnetic_order": "none"}, "notes_on_the_results": {"notes": ["Aligned by the mean electrostatic potential, HSE06's valence-band top lies 0.73 eV below r²SCAN's, and its conduction-band bottom 0.36 eV above r²SCAN's, whose gap is 3.20 eV with the supercell's settings. These values leave out spin–orbit coupling, which narrows the ground state's gap by 0.07 eV. Unless it is said below, a deep level stays put while those edges move, so its depth changes by that edge's shift.", "At the level (+1/0) the electron is localised on a single W (one with 6 O neighbours). Its energy is taken from the orbital that it fills, in the distorted cell with that orbital empty, since r²SCAN would spread it out, and moves with the conduction-band bottom from r²SCAN to HSE06. The level (0/−1) isn't settled, since if the localised electron comes out too deep, it comes out too near the conduction band. The crossing (+1/−1) doesn't depend on that, and lies 3.88 eV above the valence-band top.", "At a charge of +1, it has 1 O at 1.00 Å. At a charge of −1, it has 1 W at 1.73 Å, 2 O at 2.06 Å and 1 Sr at 2.42 Å, and 2 O atoms have moved 0.7 to 0.8 Å away from it. At a charge of 0 the defect has the localised electron. 66% of its orbital is on one W, with 6% on one O nearby. The W's 6 bonds to O, of 1.81 to 2.12 Å, lengthen by between 0.01 and 0.10 Å.", "At a charge of 0 the defect can capture a hole from the valence-band top, which frees 3.68 eV. The atoms then move, by 2.3 amu^½ Å in mass-weighted distance, and give 0.92 eV to phonons, so the emission peaks at 2.76 eV. Of that relaxation, 0.31 eV is the correction for the cell's size, mostly for the ions' polarisation beyond it. The motion and its forces are only those within the cell. By the forces that set off that motion, the phonons' mean energy is 83 meV, and so the Huang–Rhys factor is 11. That makes the band 0.65 eV wide at half its height in the cold, and 0.68 eV at 300 K. The two states' parabolas cross 2.1 eV up, which is the classical barrier to capture without light. Any error in HSE06's gap passes into these energies. Stiff modes rule the phonons' mean energy, so the Huang–Rhys factor is a lower bound. The hole is taken from its band's edge, though by this method it first traps itself in this crystal, by 0.78 eV, which would lower the zero-phonon line by as much. In our tests in GaN, this method's emission peaks were 0.15 to 0.9 eV too low.", "By this method an electron also traps itself in the perfect crystal, by 0.38 eV, so no more than the rest of its depth binds it to the defect.", "These numbers aren't settled, and are only for information. Counted from the valence-band top, the runs put the level (0/−1) at 4.08 eV.", "H₂ is taken as no richer than at 1000 K and 1 bar, and all else is at 0 K. Steam and hydrogen's other gaseous compounds are counted only as solids at 0 K, so in a crystal that hydrogen reduces easily the true formation energy is higher. With the Fermi level less than 2.23 eV above the valence-band top its energy is below zero, so it would form until it had pushed the Fermi level back.", "The charge 0 is stable by only 0.20 eV, which is within this method's error, so it may not be stable at all. Only its likeliest places were calculated, so a lower one may have been missed. Only the nearest neighbours are listed, so longer bonds may be left out. In such a compound of W, HSE06's gap may be too wide as well as too narrow, and the levels' depths err with it. The edges' error also passes into the formation energies of charged states, and of those with a shallow or localised carrier."]}, "run_times": {"this_property": ["Our DFT code, r²SCAN single point (28 atoms, 30 k-points): 15 s on 4 vCPUs (Intel Xeon 6975P-C).", "Our DFT code, HSE06 single point with band energies (28 atoms, 15 k-points, bands at 5 k-points): 2.0 min on 16 vCPUs (AMD EPYC).", "Our DFT code, r²SCAN single point with band energies (28 atoms, 54 k-points, bands at 4 k-points): 16 s on 4 vCPUs (AMD EPYC 9R45).", "Our DFT code, r²SCAN DFPT Γ-point phonons, permittivity and Born charges with their ground state (28 atoms, 30 k-points, further k-points of its own for the field's response): 6 s on one H100 GPU.", "Our DFT code, r²SCAN DFPT Γ-point phonons with their ground state (28 atoms, 120 k-points): 3.7 min on 16 vCPUs (Intel Xeon).", "pydefect, finite-size charge corrections, 18 runs: 2 to 7 s each on 4 vCPUs (AMD EPYC), summing to 60 s.", "Its runs, timed or not, include those on the perfect crystal, and any on an element, but not those behind its hull of competing phases."]}}